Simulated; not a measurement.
{"formula": "Hf4Mn3Co", "space_group": "P2/m", "property": "orbital make-up of the electronic states", "method": {"name": "r²SCAN, with Löwdin's projections of the states", "program": "our DFT code", "known_error": "In our tests on 61 crystals, our DFT code and VASP agreed within 0.05 eV on a centre and 1 point on a share nine times in ten, but another choice of orbitals often changes a share by 10 to 60% of itself, and typically moves a centre by 0.1 eV, or by 0.3 for an early metal's d and 0.7 for a metal's p."}, "notes": ["Our DFT code projects the states on free atoms' orbitals, made orthogonal by Löwdin's method, and our own script averages over energy, so counts and shares are approximate.", "A shell's centre is the mean energy of the middle 80% of its filled states, over all its element's atoms, and its marks are the means around their 10% and 90% points. Its count includes its share of the bonds, so a formally empty shell has one too.", "Energies are from the Fermi level, and states are counted down to −12 eV, or −17 for Hf 5d. A shell may have gaps between its marks, so its centre is a mean and needn't be a level. Weight in a distant band can pull a mark far out, and the centre too.", "Densities of states are of both spins, and are converged to about 5%, except beside narrow peaks and in dips. Those at the Fermi level are averaged over about 0.1 eV, so beside a steep edge they take in its tail.", "The rest of the states lies in shells that aren't named, such as most elements' outer s, or in no orbital, as between the atoms. Most metals' empty p shells aren't projected on, so their neighbours' counts and shares take in part of that weight.", "These states are calculated without spin–orbit coupling, which would split Hf 5d.", "The remaining notes are on the crystal's structure and ground state.", "r²SCAN puts the magnetic metals Cr, Fe and Co too low in energy beside many of their compounds, so one that has been made can seem unstable, most of all where that element is among its competing phases.", "r²SCAN can give a metal moments that are too large, or that the real one lacks, and can choose the wrong order.", "r²SCAN's large moments on Mn made several metals' volumes over 5% too large in our tests."], "caution": "The crystal's structure or ground state is in some doubt; see the notes after the results.", "structure": {"cell": {"a": 4.752, "b": 3.116, "c": 9.403, "beta": 96.22}, "sites": [["Hf", "1a", 0, 0, 0], ["Hf", "1c", 0, 0, 0.5], ["Hf", "2m", 0.4595, 0, 0.2617], ["Mn", "1e", 0.5, 0.5, 0], ["Mn", "2n", 0.0715, 0.5, 0.7599], ["Co", "1h", 0.5, 0.5, 0.5]], "relaxed_in": "r²SCAN", "starting_structure": "a calculated one from the Alexandria database"}, "values": {"filled_shells": {"Hf 5d": {"electrons_per_atom": 3.2, "centre_eV": -2.05, "lower_mark_eV": -4.1, "upper_mark_eV": -0.4}, "Mn 3d": {"electrons_per_atom": 5.7, "centre_eV": -2.44, "lower_mark_eV": -3.7, "upper_mark_eV": -0.7}, "Co 3d": {"electrons_per_atom": 7.8, "centre_eV": -2.35, "lower_mark_eV": -3.7, "upper_mark_eV": -1.2}}, "states_at_the_fermi_level_per_eV_per_atom": 0.73, "mean_states_per_eV_per_atom_in_ranges_from_the_fermi_level": {"−1.5 to 0 eV": 1.01, "−0.3 to 0 eV": 0.76, "0 to 0.3 eV": 0.66, "0 to 1.5 eV": 0.9}, "shares_at_the_fermi_level_percent": {"Hf 5d": 49, "Mn 3d": 27, "Co 3d": 4, "the rest": 19}, "states_at_the_fermi_level_per_eV_per_atom_of_its_element": {"Hf 5d": 0.73, "Mn 3d": 0.54, "Co 3d": 0.22}}, "ground_state": {"method": "r²SCAN", "program": "our DFT code", "energy_above_hull_meV_per_atom": 111, "magnetic_order": "antiferromagnetic", "kind_of_order_is_decided_in_this_method": false}, "notes_on_the_results": {"notes": ["Within 1.5 eV of the Fermi level the density of states, per eV and atom and averaged over about 0.1 eV, is highest (1.58) at −1.45 eV. Within 1.5 eV of the Fermi level it is lowest (0.62) at +0.25 eV.", "The remaining notes are on the crystal's structure and ground state.", "The crystal's relaxation began in space group Pmmm with 8 atoms in the primitive cell, and didn't keep that symmetry.", "The magnetic order is undecided, since the lowest states are too close to rank with confidence.", "Against the structure on which the magnetic orders were first compared, the lowest one's relaxation strains the crystal by up to 7.7% and shifts atoms by up to 0.33 Å."]}, "run_times": {"this_property": ["Our DFT code, r²SCAN single point with density of states (16 atoms, 176 k-points, 1,029-point k-mesh for the density of states, spin-polarised): 3.3 min on 16 vCPUs (AMD EPYC)."]}}